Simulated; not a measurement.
{"formula": "YMn2CP", "space_group": "Cmcm", "property": "magnetic ground state among collinear orders", "method": {"name": "r²SCAN", "program": "dft", "known_error": "On metals of V to Ni other than oxides and halides in our tests, it told rightly whether a magnet has a net moment or is an antiferromagnet in 82 of 96, made strong magnets' net moments 14% too large on average, and gave moments to 13 of 22 that have no magnetic order. Its competing phases and elements may have used any of our builds. Put on one zero, their energies agreed within 0.13 meV per atom in nine of ten, but about one magnetic run in fifty ended in another state."}, "notes": ["The moments are spins alone, and a site's is that within a sphere whose radius is about 0.4 of its atom's shortest bond.", "Plain r²SCAN's moments in the antiferromagnetic metals that we tested were about right where the measured ones are large, but 1 to 2 μB too high where those are about 2 μB or less. Plain r²SCAN also gives moments, small or large, to many metals that have no magnetic order."], "caution": "Some of these results are doubtful; see the notes after them.", "values": {"magnetic_order": "antiferromagnetic", "kind_of_order_is_decided_in_this_method": true, "net_moment_μB_per_formula_unit": 0.0, "site_moments_μB": {"Mn": [2.4, -2.4]}, "list_of_orders": [{"order": "the ground state's order (spins opposed in all of the Mn–Mn pairs at 2.68 Å, all at 2.73 Å and all at 3.74 Å)", "energy_meV_per_magnetic_atom": -181}, {"order": "spins opposed in all of the Mn–Mn pairs at 2.68 Å, none at 2.73 Å and all at 3.74 Å", "energy_meV_per_magnetic_atom": -138}, {"order": "spins opposed in none of the Mn–Mn pairs at 2.68 Å, none at 2.73 Å and all at 3.74 Å", "energy_meV_per_magnetic_atom": -61}, {"order": "spins opposed in none of the Mn–Mn pairs at 2.68 Å, all at 2.73 Å and none at 3.74 Å", "energy_meV_per_magnetic_atom": -45}, {"order": "parallel spins (1.9 μB on Mn)", "energy_meV_per_magnetic_atom": 0}]}, "structure": {"cell": {"a": 3.647, "b": 10.941, "c": 7.019}, "sites": [["Y", "4c", 0, 0.4609, 0.25], ["Mn", "8f", 0, 0.1673, 0.0552], ["C", "4a", 0, 0, 0], ["P", "4c", 0, 0.735, 0.25]], "relaxed_in": "r²SCAN", "starting_structure": "a calculated one, made by putting other elements into a structure from the Materials Project or the Crystallography Open Database and relaxing it with the learned potential PET-OMat"}, "ground_state": {"method": "r²SCAN", "program": "dft", "energy_above_hull_meV_per_atom": 67}, "notes_on_the_results": {"notes": ["By their coarse meshes of k-points, the list's energies can be several meV off.", "Spins are opposed in all of the Mn–Mn pairs at 2.68 Å and in all at 2.73 Å.", "This is the lowest state found from 27 collinear starts. The list's distances and energies, per Mn, are from rougher runs with fewer k-points, on one structure close to the final one. With the two compared states relaxed and with the full k-points, this state lies 120 meV per Mn below parallel spins. The list leaves out further states, from +24 up.", "The ground state's bands, in r²SCAN, touch or overlap only slightly, and that functional can close a real gap."]}}